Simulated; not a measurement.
{"formula": "CdBi2", "space_group": "C2/m", "property": "plasma frequency and Fermi velocity", "method": {"name": "r²SCAN+rVV10", "program": "The DFT code and BoltzTraP2 26.3.1", "known_error": "In our tests on 28 metals, its plasma frequencies missed the measured ones by 13% in the median and were mostly too high, most of all in the magnets Fe and FeSn, at 1.7 and 2.6 times the measured."}, "notes": ["BoltzTraP2 interpolated the bands from 2497 irreducible k-points. The sums over the Fermi surface are at 300 K, without spin–orbit coupling. The plasma frequency is Drude's, unscreened. All electrons are taken to have one mean free path λ, which isn't calculated. Correlations that make electrons heavier are left out."], "values": {"plasma_frequency_eV": 5.72, "rms_fermi_velocity_1e5_m_per_s": 8.95, "resistivity_times_mean_free_path_1e-16_ohm_m2": 14.5, "lowest_plasma_frequency_eV": 4.74, "highest_plasma_frequency_eV": 6.9, "resistivity_times_mean_free_path_along_best_axis_1e-16_ohm_m2": 10.9, "resistivity_times_mean_free_path_along_worst_axis_1e-16_ohm_m2": 19.2}, "structure": {"cell": {"a": 13.279, "b": 4.328, "c": 6.3, "beta": 99.33}, "sites": [["Cd", "4i", 0.1917, 0, 0.3386], ["Bi", "4i", 0.1595, 0, 0.8184], ["Bi", "4i", 0.4841, 0, 0.7495]], "relaxed_in": "r²SCAN+rVV10", "starting_structure": "a calculated one from the Open Quantum Materials Database"}, "ground_state": {"method": "r²SCAN+rVV10", "program": "dft", "energy_above_hull_meV_per_atom": 91, "magnetic_order": "none"}, "notes_on_the_results": {"notes": ["The plasma frequency is 6.90 eV at 2° from c, 5.32 along b and 4.74 at 2° from the normal to the bc plane, with a root mean square of 5.72. On their own k-mesh, these sums have 0.47 states per eV and atom at the Fermi level.", "The resistivity times λ is 10.9 × 10⁻¹⁶ Ω m² along c, 15.8 along b and 19.2 normal to the bc plane, with a harmonic mean of 14.5.", "The remaining notes are on the crystal's structure and ground state.", "Another structure of this formula, one built by analogy with a form of CdAs₂, in space group I4_122, lies 24 meV per atom below the crystal.", "Spin–orbit coupling takes the ground state's density of states at the Fermi level from 0.49 to 0.61 per eV per atom."]}, "run_times": {"this_property": ["r²SCAN+rVV10 single point with band energies, 7 runs (6 atoms, 270 k-points): from 10 s (bands at 121 k-points) to 46 s (bands at 2,497 k-points) on 16 vCPUs (AMD EPYC), summing to 2.0 min.", "BoltzTraP2, band interpolation and Boltzmann transport, 4 runs (6 atoms, 4 bands): from 9 s (121 irreducible k-points) to 47 s (2,497 irreducible k-points) on 4 vCPUs (AMD EPYC), summing to 77 s.", "Together these used 38 vCPU-minutes."]}}